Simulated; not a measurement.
{"material": "amorphous Sc₀.₈Y₀.₂O₁.₅ on SiGe₃", "family": "amorphous insulators on silicon, germanium and other cubic channels", "design": {"channel": "SiGe3", "host": "Sc", "guest": "Y", "share": 0.2, "nitrogen": 0}, "what": "one periodic stack of amorphous Sc₀.₈Y₀.₂O₁.₅ and SiGe₃(001), with two interfaces", "formula": "Sc40Y10Ge64O91Si24", "method": "A stack is periodic, with two abrupt interfaces on SiGe₃(001), and has no native oxide, interlayer, hydrogen or fixed charge. The insulator has just enough extra anions to take the electrons of the faces' cut bonds. The channel is an unstrained, ordered cell of eight atoms, and not a random alloy. The insulator was melted and quenched between the faces by the learned potential PET-MAD, with every mass set to 25 u, under restraints that keep the channel whole, its back bonds free of anions, the anions apart and the film unpolarised. Then r²SCAN relaxed it for up to about eight steps at one k-point, with the channel's inner planes held, and lined up the two sides by the potentials at their atoms. The insulator's edges are medians over 6 cells of the glass alone, which PET-MAD quenched and r²SCAN relaxed. They are from PBE0 with 1/ε∞ of exact exchange, in one snapshot of PET-MAD's zero-point and 300 K vibrations. The channel's edges are HSE06's at r²SCAN's lattice, with the valence edge raised as spin–orbit coupling raises r²SCAN's. The code is our DFT code, but for the channel's lattice and spin–orbit shift and the glass's ε∞, which are VASP's.", "check_against_measurements": {"summary": "This method failed its check, against internal photoemission from one group on 12 channels and photoemission from seven groups on silicon. Between channels, a change in the insulator's conduction edge over the channel's valence edge was 0.68 eV off (root mean square), where 0.5 was allowed and predicting no change gives 0.70. A change of insulator was 0.69 eV off for electrons, against 0.64, and 0.87 for holes, against 0.92. Without silica, both were about twice as far off as predicting no change. Against internal photoemission, the conduction edges of insulators other than silica lay 0.5 eV too low on silicon, on average, and 0.5 eV too high on germanium. Barriers for holes were 0.7 eV too high on average, and Al₂O₃'s and HfO₂'s on silicon 0.9 to 2.3 eV too high. Nine of the alloy channels weren't compared, SiGe among them. The channel's gap, which the barrier for electrons subtracts, is unchecked, as are the density, the permittivity and the bonds.", "properties": {}}, "caveats": ["The potential feels no long-range field, and it sets where the ions near the interface end up, and so the interface's dipole. Melting eight pairs again in r²SCAN moved their mean barriers by up to 0.7 eV, and the standard errors leave that out.", "A stack has a gap if r²SCAN gives it over 0.3 eV at its one k-point. The others are averaged in, and the mean is unsound if they are the majority.", "By our own rule, a cell is partly crystallised if its cations' strongest Bragg peak is over half a perfect crystal's. Glassy ones have 0.15 to 0.4 of it, and some lie between.", "The hybrid's gaps of these glasses can miss those of real films by about 2 eV either way. Silica's is 9.9 eV against a measured 8.9 (Afanas'ev and Stesmans, 2000)."], "this_stack": {"electron_barrier_ev": 2.294, "hole_barrier_ev": 2.843, "r2scan_gap_at_one_k_point_ev": 0.019}, "mean_of_all_stacks": {"electron_barrier_ev": 2.352, "hole_barrier_ev": 2.785, "percent_with_a_gap": 90.0}, "partly_crystallised": false, "strongest_bragg_peak_of_the_cations": 0.231, "mean_atom_of_the_channel_faces": {"bonds_to_insulator_anions": 2.0, "bonds_to_insulator_cations": 0.0, "bonds_along_the_face": 0.0, "share_with_under_four_bonds": 0.062}, "largest_force_left_ev_angstrom": 0.13, "quench_ps": 13.8, "structure_from_learned_potential": {"lattice_angstrom": [[11.229, 0.0, 0.0], [0.0, 11.229, 0.0], [0.0, 0.0, 31.179]], "sites_fractional": [["Ge", 0.9867, 0.9943, 0.4582], ["Ge", 0.2832, 0.2811, 0.4498], ["Ge", 0.0072, 0.5362, 0.4489], ["Ge", 0.2277, 0.7413, 0.4506], ["Ge", 0.5093, 0.0233, 0.4479], ["Ge", 0.7243, 0.2461, 0.4517], ["Ge", 0.5035, 0.4891, 0.4508], ["Ge", 0.7541, 0.8125, 0.4678], ["Ge", 0.3712, 0.1309, 0.4025], ["Ge", 0.3731, 0.6259, 0.4081], ["Ge", 0.8737, 0.1275, 0.4099], ["Ge", 0.8567, 0.6457, 0.4062], ["Si", 0.1298, 0.3901, 0.4085], ["Si", 0.1233, 0.8878, 0.4074], ["Si", 0.63, 0.3814, 0.4011], ["Si", 0.6315, 0.8809, 0.4077], ["Si", 0.248, 0.0001, 0.3611], ["Si", 0.2522, 0.5014, 0.3612], ["Si", 0.752, 0.0028, 0.3623], ["Si", 0.7567, 0.5045, 0.36], ["Ge", 0.0046, 0.2552, 0.3645], ["Ge", 0.0009, 0.7544, 0.3621], ["Ge", 0.503, 0.2542, 0.3592], ["Ge", 0.504, 0.752, 0.3636], ["Ge", 0.1264, 0.1236, 0.3151], ["Ge", 0.3736, 0.3764, 0.3151], ["Ge", 0.1264, 0.6236, 0.3151], ["Ge", 0.3736, 0.8764, 0.3151], ["Ge", 0.6264, 0.1236, 0.3151], ["Ge", 0.8736, 0.3764, 0.3151], ["Ge", 0.6264, 0.6236, 0.3151], ["Ge", 0.8736, 0.8764, 0.3151], ["Ge", 0.0014, 0.9986, 0.2691], ["Ge", 0.2486, 0.2514, 0.2691], ["Ge", 0.0014, 0.4986, 0.2691], ["Ge", 0.2486, 0.7514, 0.2691], ["Ge", 0.5014, 0.9986, 0.2691], ["Ge", 0.7486, 0.2514, 0.2691], ["Ge", 0.5014, 0.4986, 0.2691], ["Ge", 0.7486, 0.7514, 0.2691], ["Ge", 0.3736, 0.1236, 0.2241], ["Ge", 0.3736, 0.6236, 0.2241], ["Ge", 0.8736, 0.1236, 0.2241], ["Ge", 0.8736, 0.6236, 0.2241], ["Si", 0.1264, 0.3764, 0.2241], ["Si", 0.1264, 0.8764, 0.2241], ["Si", 0.6264, 0.3764, 0.2241], ["Si", 0.6264, 0.8764, 0.2241], ["Si", 0.2486, 0.9986, 0.1801], ["Si", 0.2486, 0.4986, 0.1801], ["Si", 0.7486, 0.9986, 0.1801], ["Si", 0.7486, 0.4986, 0.1801], ["Ge", 0.0014, 0.2514, 0.1801], ["Ge", 0.0014, 0.7514, 0.1801], ["Ge", 0.5014, 0.2514, 0.1801], ["Ge", 0.5014, 0.7514, 0.1801], ["Ge", 0.1264, 0.1236, 0.1351], ["Ge", 0.3736, 0.3764, 0.1351], ["Ge", 0.1264, 0.6236, 0.1351], ["Ge", 0.3736, 0.8764, 0.1351], ["Ge", 0.6264, 0.1236, 0.1351], ["Ge", 0.8736, 0.3764, 0.1351], ["Ge", 0.6264, 0.6236, 0.1351], ["Ge", 0.8736, 0.8764, 0.1351], ["Ge", 0.0083, 0.9952, 0.0865], ["Ge", 0.2522, 0.2488, 0.0895], ["Ge", 0.0131, 0.4938, 0.0887], ["Ge", 0.2499, 0.7511, 0.0852], ["Ge", 0.5071, 0.9985, 0.0911], ["Ge", 0.7554, 0.2464, 0.0868], ["Ge", 0.5062, 0.5027, 0.0876], ["Ge", 0.7547, 0.7454, 0.0897], ["Ge", 0.3832, 0.124, 0.0474], ["Ge", 0.3836, 0.6285, 0.0403], ["Ge", 0.8872, 0.1204, 0.0403], ["Ge", 0.8946, 0.6301, 0.046], ["Si", 0.1405, 0.3723, 0.0421], ["Si", 0.141, 0.8874, 0.0368], ["Si", 0.6468, 0.3907, 0.0439], ["Si", 0.6404, 0.8831, 0.049], ["Si", 0.296, 0.9974, 0.995], ["Si", 0.2849, 0.4778, 0.9981], ["Si", 0.7738, 0.9746, 0.9998], ["Si", 0.812, 0.48, 0.0023], ["Ge", 0.0127, 0.2522, 0.9932], ["Ge", 0.9931, 0.7704, 0.9946], ["Ge", 0.5002, 0.2718, 0.0073], ["Ge", 0.5037, 0.7853, 0.002], ["O", 0.0988, 0.4539, 0.7949], ["O", 0.4787, 0.6713, 0.7096], ["Sc", 0.9978, 0.5197, 0.5664], ["O", 0.2893, 0.5613, 0.8498], ["O", 0.1363, 0.7729, 0.8459], ["O", 0.0562, 0.7042, 0.7524], ["O", 0.3012, 0.6236, 0.7655], ["O", 0.6983, 0.8948, 0.5135], ["Sc", 0.6481, 0.9247, 0.8028], ["O", 0.6096, 0.6571, 0.6185], ["O", 0.8491, 0.837, 0.6012], ["Sc", 0.4712, 0.3114, 0.6914], ["O", 0.0195, 0.9811, 0.7417], ["Sc", 0.5262, 0.3376, 0.5358], ["O", 0.9436, 0.4791, 0.4972], ["Sc", 0.8568, 0.8372, 0.7274], ["Sc", 0.1751, 0.0623, 0.7849], ["O", 0.0672, 0.2484, 0.8799], ["Sc", 0.1726, 0.3925, 0.8558], ["O", 0.6203, 0.9329, 0.5946], ["O", 0.1593, 0.4647, 0.7034], ["O", 0.8727, 0.7538, 0.8809], ["O", 0.634, 0.9923, 0.8646], ["Sc", 0.4064, 0.0282, 0.7218], ["O", 0.0259, 0.5477, 0.6299], ["O", 0.8071, 0.5446, 0.9557], ["Sc", 0.9174, 0.5964, 0.9021], ["Sc", 0.4951, 0.0443, 0.6219], ["Sc", 0.4423, 0.6776, 0.8623], ["O", 0.0767, 0.2175, 0.7696], ["Sc", 0.0215, 0.3761, 0.6511], ["O", 0.2626, 0.0876, 0.9578], ["Sc", 0.334, 0.0859, 0.5405], ["Sc", 0.235, 0.116, 0.6363], ["O", 0.0149, 0.0666, 0.5067], ["O", 0.7569, 0.0326, 0.7731], ["O", 0.8618, 0.8663, 0.9807], ["Y", 0.6997, 0.1384, 0.7153], ["O", 0.2772, 0.9144, 0.7523], ["Sc", 0.4149, 0.4837, 0.7956], ["Sc", 0.4815, 0.5317, 0.6043], ["O", 0.0144, 0.0389, 0.8276], ["O", 0.3861, 0.4103, 0.5639], ["O", 0.77, 0.1281, 0.5697], ["O", 0.2822, 0.0688, 0.8401], ["O", 0.2337, 0.5358, 0.9556], ["O", 0.6504, 0.3444, 0.6843], ["O", 0.4423, 0.9168, 0.6668], ["O", 0.3359, 0.9892, 0.595], ["Sc", 0.0153, 0.8574, 0.6219], ["O", 0.5971, 0.7476, 0.9586], ["O", 0.2909, 0.7783, 0.4997], ["O", 0.8497, 0.2552, 0.816], ["O", 0.4219, 0.4593, 0.6565], ["O", 0.1658, 0.9591, 0.6626], ["O", 0.893, 0.3643, 0.9987], ["O", 0.7272, 0.3185, 0.5022], ["Sc", 0.2716, 0.8839, 0.8636], ["O", 0.624, 0.7199, 0.8726], ["O", 0.1391, 0.9609, 0.9001], ["O", 0.9853, 0.791, 0.6808], ["O", 0.5539, 0.3696, 0.8051], ["Sc", 0.9173, 0.1065, 0.78], ["Sc", 0.3276, 0.5627, 0.7003], ["O", 0.531, 0.2333, 0.8713], ["O", 0.7414, 0.6772, 0.4962], ["O", 0.9709, 0.0348, 0.616], ["O", 0.2528, 0.2308, 0.5026], ["Sc", 0.7792, 0.9994, 0.6187], ["O", 0.7647, 0.2528, 0.8939], ["O", 0.0346, 0.7011, 0.9457], ["O", 0.8841, 0.2627, 0.6373], ["O", 0.4902, 0.5033, 0.8979], ["Y", 0.7284, 0.5201, 0.7114], ["Sc", 0.1925, 0.6435, 0.907], ["Sc", 0.7643, 0.5024, 0.5112], ["Y", 0.437, 0.2051, 0.8081], ["O", 0.1145, 0.6405, 0.4691], ["O", 0.4076, 0.8221, 0.8266], ["Sc", 0.7135, 0.2796, 0.6216], ["Y", 0.9873, 0.102, 0.6834], ["O", 0.2999, 0.3406, 0.8099], ["Y", 0.7285, 0.8694, 0.908], ["O", 0.297, 0.1553, 0.7526], ["O", 0.4149, 0.3617, 0.4687], ["O", 0.3938, 0.1576, 0.6639], ["O", 0.875, 0.2126, 0.7274], ["Sc", 0.2208, 0.3544, 0.5531], ["O", 0.5286, 0.6286, 0.8019], ["O", 0.5306, 0.9136, 0.752], ["O", 0.7488, 0.7134, 0.7047], ["O", 0.8721, 0.0053, 0.895], ["O", 0.6472, 0.1262, 0.6461], ["O", 0.8049, 0.9765, 0.6856], ["O", 0.6933, 0.0167, 0.9595], ["Sc", 0.4408, 0.3393, 0.9135], ["O", 0.451, 0.9988, 0.4999], ["O", 0.223, 0.7131, 0.6808], ["O", 0.284, 0.2975, 0.8962], ["Sc", 0.9993, 0.8974, 0.8697], ["Y", 0.5889, 0.7803, 0.6715], ["O", 0.5448, 0.2323, 0.9551], ["Sc", 0.0487, 0.6105, 0.6912], ["O", 0.6159, 0.3938, 0.5862], ["Sc", 0.2467, 0.6854, 0.5513], ["O", 0.622, 0.1286, 0.4712], ["O", 0.3693, 0.6849, 0.598], ["Sc", 0.9128, 0.1689, 0.8727], ["O", 0.0411, 0.3502, 0.5793], ["Sc", 0.7081, 0.6398, 0.8182], ["Sc", 0.2114, 0.3299, 0.7508], ["O", 0.3921, 0.3822, 0.9847], ["Sc", 0.1512, 0.6311, 0.8018], ["O", 0.9057, 0.8601, 0.4687], ["Sc", 0.1989, 0.1346, 0.8977], ["O", 0.3973, 0.8974, 0.9844], ["O", 0.8205, 0.5632, 0.5657], ["O", 0.1698, 0.5278, 0.5467], ["O", 0.9146, 0.474, 0.7028], ["O", 0.495, 0.1572, 0.5615], ["Sc", 0.4213, 0.7661, 0.7654], ["O", 0.7704, 0.4945, 0.779], ["O", 0.7628, 0.5162, 0.8676], ["Y", 0.9722, 0.1665, 0.5646], ["O", 0.3835, 0.4065, 0.7359], ["Y", 0.7178, 0.7418, 0.567], ["Y", 0.6404, 0.5849, 0.922], ["Sc", 0.1381, 0.8449, 0.7183], ["Sc", 0.7057, 0.3541, 0.8404], ["O", 0.3294, 0.7565, 0.9044], ["O", 0.1528, 0.7925, 0.5898], ["Sc", 0.6408, 0.1371, 0.9082], ["O", 0.1249, 0.2301, 0.6679], ["O", 0.0657, 0.5325, 0.8792], ["O", 0.5698, 0.5028, 0.5027], ["O", 0.5226, 0.167, 0.7406], ["Y", 0.9355, 0.3803, 0.7672], ["Sc", 0.6327, 0.0454, 0.5351], ["O", 0.2046, 0.1803, 0.5784], ["O", 0.7621, 0.7918, 0.7904], ["Sc", 0.2938, 0.8255, 0.6319]]}, "structure_after_r2scan": {"lattice_angstrom": [[11.229, 0.0, 0.0], [0.0, 11.229, 0.0], [0.0, 0.0, 31.179]], "sites_fractional": [["Ge", 0.9654, 0.981, 0.4584], ["Ge", 0.2631, 0.2691, 0.4471], ["Ge", 0.0032, 0.5356, 0.4495], ["Ge", 0.2246, 0.74, 0.4518], ["Ge", 0.4967, 0.0238, 0.4453], ["Ge", 0.7218, 0.2283, 0.4531], ["Ge", 0.4897, 0.4694, 0.4502], ["Ge", 0.7313, 0.8008, 0.4673], ["Ge", 0.363, 0.13, 0.3993], ["Ge", 0.3693, 0.6217, 0.4099], ["Ge", 0.865, 0.1172, 0.4085], ["Ge", 0.8611, 0.6388, 0.4033], ["Si", 0.1191, 0.3866, 0.4073], ["Si", 0.1183, 0.8847, 0.4092], ["Si", 0.6294, 0.3735, 0.4034], ["Si", 0.6217, 0.879, 0.4063], ["Si", 0.2421, 0.9947, 0.3604], ["Si", 0.2484, 0.499, 0.3617], ["Si", 0.7462, 0.9974, 0.361], ["Si", 0.752, 0.5001, 0.3602], ["Ge", 0.9978, 0.25, 0.3638], ["Ge", 0.0011, 0.7551, 0.3614], ["Ge", 0.5021, 0.2527, 0.3589], ["Ge", 0.4988, 0.7474, 0.3631], ["Ge", 0.1264, 0.1236, 0.3151], ["Ge", 0.3736, 0.3764, 0.3151], ["Ge", 0.1264, 0.6236, 0.3151], ["Ge", 0.3736, 0.8764, 0.3151], ["Ge", 0.6264, 0.1236, 0.3151], ["Ge", 0.8736, 0.3764, 0.3151], ["Ge", 0.6264, 0.6236, 0.3151], ["Ge", 0.8736, 0.8764, 0.3151], ["Ge", 0.0014, 0.9986, 0.2691], ["Ge", 0.2486, 0.2514, 0.2691], ["Ge", 0.0014, 0.4986, 0.2691], ["Ge", 0.2486, 0.7514, 0.2691], ["Ge", 0.5014, 0.9986, 0.2691], ["Ge", 0.7486, 0.2514, 0.2691], ["Ge", 0.5014, 0.4986, 0.2691], ["Ge", 0.7486, 0.7514, 0.2691], ["Ge", 0.3736, 0.1236, 0.2241], ["Ge", 0.3736, 0.6236, 0.2241], ["Ge", 0.8736, 0.1236, 0.2241], ["Ge", 0.8736, 0.6236, 0.2241], ["Si", 0.1264, 0.3764, 0.2241], ["Si", 0.1264, 0.8764, 0.2241], ["Si", 0.6264, 0.3764, 0.2241], ["Si", 0.6264, 0.8764, 0.2241], ["Si", 0.2486, 0.9986, 0.1801], ["Si", 0.2486, 0.4986, 0.1801], ["Si", 0.7486, 0.9986, 0.1801], ["Si", 0.7486, 0.4986, 0.1801], ["Ge", 0.0014, 0.2514, 0.1801], ["Ge", 0.0014, 0.7514, 0.1801], ["Ge", 0.5014, 0.2514, 0.1801], ["Ge", 0.5014, 0.7514, 0.1801], ["Ge", 0.1264, 0.1236, 0.1351], ["Ge", 0.3736, 0.3764, 0.1351], ["Ge", 0.1264, 0.6236, 0.1351], ["Ge", 0.3736, 0.8764, 0.1351], ["Ge", 0.6264, 0.1236, 0.1351], ["Ge", 0.8736, 0.3764, 0.1351], ["Ge", 0.6264, 0.6236, 0.1351], ["Ge", 0.8736, 0.8764, 0.1351], ["Ge", 0.0024, 0.9969, 0.0853], ["Ge", 0.2502, 0.2481, 0.0897], ["Ge", 0.0059, 0.4988, 0.089], ["Ge", 0.2441, 0.7526, 0.0854], ["Ge", 0.5021, 0.0013, 0.0904], ["Ge", 0.7496, 0.2483, 0.0869], ["Ge", 0.502, 0.5038, 0.0878], ["Ge", 0.7506, 0.7471, 0.0896], ["Ge", 0.3729, 0.1198, 0.0446], ["Ge", 0.3718, 0.624, 0.0406], ["Ge", 0.8663, 0.1126, 0.0389], ["Ge", 0.8805, 0.6248, 0.044], ["Si", 0.133, 0.3746, 0.0448], ["Si", 0.1286, 0.8816, 0.0351], ["Si", 0.6343, 0.3855, 0.0428], ["Si", 0.6273, 0.8767, 0.0481], ["Si", 0.2821, 0.9872, 0.9936], ["Si", 0.2674, 0.4766, 0.9985], ["Si", 0.7507, 0.9666, 0.9967], ["Si", 0.7945, 0.4741, 0.001], ["Ge", 0.9992, 0.2548, 0.0005], ["Ge", 0.9738, 0.7657, 0.9924], ["Ge", 0.4851, 0.2716, 0.0055], ["Ge", 0.4895, 0.7772, 0.0016], ["O", 0.0507, 0.4259, 0.7951], ["O", 0.4235, 0.6426, 0.7069], ["Sc", 0.959, 0.502, 0.5664], ["O", 0.2483, 0.5426, 0.8486], ["O", 0.0983, 0.7559, 0.8436], ["O", 0.0073, 0.6746, 0.7517], ["O", 0.2519, 0.598, 0.7655], ["O", 0.6677, 0.8739, 0.5126], ["Sc", 0.5893, 0.8937, 0.8016], ["O", 0.5562, 0.6298, 0.615], ["O", 0.7902, 0.8055, 0.6005], ["Sc", 0.4135, 0.2803, 0.6923], ["O", 0.961, 0.9504, 0.7386], ["Sc", 0.4716, 0.3125, 0.5365], ["O", 0.9253, 0.485, 0.4947], ["Sc", 0.7988, 0.8062, 0.7248], ["Sc", 0.1225, 0.0378, 0.7827], ["O", 0.0225, 0.2206, 0.8777], ["Sc", 0.1211, 0.3696, 0.8576], ["O", 0.5628, 0.9052, 0.5907], ["O", 0.106, 0.4332, 0.7053], ["O", 0.8332, 0.7381, 0.8782], ["O", 0.5895, 0.9659, 0.8628], ["Sc", 0.3509, 0.0009, 0.7198], ["O", 0.9805, 0.5195, 0.6294], ["O", 0.771, 0.5369, 0.9548], ["Sc", 0.8785, 0.5842, 0.9012], ["Sc", 0.4374, 0.0144, 0.6202], ["Sc", 0.4023, 0.6568, 0.8606], ["O", 0.0238, 0.1899, 0.7646], ["Sc", 0.9643, 0.3469, 0.6476], ["O", 0.2454, 0.0699, 0.9544], ["Sc", 0.2861, 0.0617, 0.5377], ["Sc", 0.1797, 0.0878, 0.6322], ["O", 0.9782, 0.0546, 0.5075], ["O", 0.7001, 0.0059, 0.7733], ["O", 0.8438, 0.8623, 0.9791], ["Y", 0.6428, 0.1023, 0.7149], ["O", 0.2216, 0.8911, 0.7499], ["Sc", 0.3682, 0.4556, 0.7989], ["Sc", 0.4252, 0.5048, 0.605], ["O", 0.9663, 0.0145, 0.8244], ["O", 0.3372, 0.3958, 0.5598], ["O", 0.7043, 0.106, 0.5694], ["O", 0.2339, 0.048, 0.8367], ["O", 0.208, 0.5326, 0.957], ["O", 0.592, 0.3144, 0.6836], ["O", 0.3837, 0.8854, 0.6637], ["O", 0.2789, 0.9605, 0.5914], ["Sc", 0.959, 0.8309, 0.6197], ["O", 0.572, 0.7308, 0.9562], ["O", 0.2722, 0.7775, 0.503], ["O", 0.8096, 0.2317, 0.8114], ["O", 0.3619, 0.4278, 0.6564], ["O", 0.1033, 0.929, 0.6588], ["O", 0.8871, 0.3681, 0.9909], ["O", 0.7678, 0.2894, 0.5023], ["Sc", 0.2335, 0.8662, 0.8606], ["O", 0.583, 0.6959, 0.8705], ["O", 0.104, 0.945, 0.8981], ["O", 0.9303, 0.7591, 0.679], ["O", 0.5056, 0.3364, 0.8108], ["Sc", 0.8632, 0.0772, 0.7771], ["Sc", 0.2733, 0.5331, 0.7011], ["O", 0.4387, 0.1772, 0.8769], ["O", 0.7091, 0.6563, 0.4882], ["O", 0.9065, 0.0098, 0.6119], ["O", 0.2246, 0.2147, 0.4985], ["Sc", 0.7218, 0.9693, 0.617], ["O", 0.7048, 0.2259, 0.8844], ["O", 0.0028, 0.6952, 0.9421], ["O", 0.8247, 0.2442, 0.6302], ["O", 0.4517, 0.4799, 0.8931], ["Y", 0.6742, 0.4881, 0.7104], ["Sc", 0.156, 0.628, 0.9062], ["Sc", 0.7447, 0.4808, 0.5056], ["Y", 0.3854, 0.1741, 0.8084], ["O", 0.1119, 0.6365, 0.4706], ["O", 0.3765, 0.8053, 0.8235], ["Sc", 0.6506, 0.2503, 0.6222], ["Y", 0.9328, 0.0694, 0.6805], ["O", 0.251, 0.3141, 0.8128], ["Y", 0.6878, 0.8502, 0.906], ["O", 0.2451, 0.1336, 0.7514], ["O", 0.3935, 0.347, 0.4664], ["O", 0.3358, 0.126, 0.6627], ["O", 0.8195, 0.1796, 0.7231], ["Sc", 0.1724, 0.3312, 0.55], ["O", 0.4831, 0.6014, 0.7996], ["O", 0.4805, 0.8855, 0.7464], ["O", 0.6918, 0.6793, 0.7026], ["O", 0.8334, 0.9848, 0.8933], ["O", 0.5892, 0.0919, 0.6458], ["O", 0.7453, 0.9417, 0.6835], ["O", 0.6635, 0.0029, 0.9574], ["Sc", 0.3924, 0.3198, 0.913], ["O", 0.4232, 0.9906, 0.4939], ["O", 0.1684, 0.6834, 0.6798], ["O", 0.2258, 0.2932, 0.9024], ["Sc", 0.9616, 0.8783, 0.8696], ["Y", 0.5348, 0.751, 0.6691], ["O", 0.5237, 0.2354, 0.9526], ["Sc", 0.9973, 0.5808, 0.6905], ["O", 0.5579, 0.3657, 0.5871], ["Sc", 0.199, 0.6669, 0.5477], ["O", 0.6032, 0.1268, 0.4729], ["O", 0.3133, 0.6587, 0.5969], ["Sc", 0.8657, 0.1448, 0.8692], ["O", 0.993, 0.3276, 0.5757], ["Sc", 0.6621, 0.6163, 0.8167], ["Sc", 0.1633, 0.3069, 0.7537], ["O", 0.3716, 0.3795, 0.9837], ["Sc", 0.1029, 0.6057, 0.8024], ["O", 0.8845, 0.8447, 0.4673], ["Sc", 0.1659, 0.117, 0.8969], ["O", 0.3851, 0.889, 0.9827], ["O", 0.7793, 0.5414, 0.5615], ["O", 0.1271, 0.5068, 0.5459], ["O", 0.8595, 0.4451, 0.6997], ["O", 0.442, 0.1313, 0.5609], ["Sc", 0.3733, 0.7363, 0.763], ["O", 0.7211, 0.4614, 0.7785], ["O", 0.7266, 0.4994, 0.8667], ["Y", 0.894, 0.1576, 0.5607], ["O", 0.3362, 0.3814, 0.7382], ["Y", 0.6668, 0.7096, 0.5638], ["Y", 0.6005, 0.5602, 0.9205], ["Sc", 0.0811, 0.8161, 0.7172], ["Sc", 0.6736, 0.3414, 0.8341], ["O", 0.2924, 0.7405, 0.9016], ["O", 0.0942, 0.7612, 0.5869], ["Sc", 0.5837, 0.1144, 0.9057], ["O", 0.0635, 0.1983, 0.6611], ["O", 0.0259, 0.5198, 0.8775], ["O", 0.5562, 0.4635, 0.5023], ["O", 0.467, 0.1398, 0.739], ["Y", 0.8936, 0.3498, 0.7624], ["Sc", 0.5793, 0.0156, 0.535], ["O", 0.1768, 0.1652, 0.5757], ["O", 0.7077, 0.7654, 0.7868], ["Sc", 0.2367, 0.7954, 0.6307]]}, "definitions": "The barrier for holes is the channel's valence edge less the insulator's, and that for electrons is the insulator's conduction edge less the channel's. By our own rule, the glass's valence edge passes over one filled level for every 20 anions, which in oxides usually puts it 0.2 to 0.7 eV under the highest, and with nitrogen can put it further. Its conduction edge passes over up to as many empty levels that are spread over fewer than ten atoms.", "run_times": ["r²SCAN and HSE06 on the channel's crystal in our DFT code (8 atoms): 227 s on 16 vCPUs (AMD EPYC).", "melt, quench and vibrations of the glass with PET-MAD, 6 runs (100 atoms): 1,062 to 2,041 s each on 4 vCPUs (AMD EPYC, Intel Xeon).", "r²SCAN relaxation of the glass in our DFT code, 6 runs (100 atoms): 71 to 405 s each on 16 vCPUs (AMD EPYC, Intel Xeon).", "levels of the glass in our DFT code, once with HSE06 and twice with dielectric-dependent PBE0, 6 runs (100 atoms): 217 to 459 s each on 16 vCPUs (AMD EPYC, Intel Xeon).", "melt and quench of the insulator on the channel with PET-MAD, 10 runs (229 atoms): 816 to 1,332 s each on 16 vCPUs (AMD EPYC, Intel Xeon).", "r²SCAN relaxation of the stack in our DFT code, 10 runs (229 atoms): 188 to 735 s each on 16 vCPUs (AMD EPYC, Intel Xeon)."]}